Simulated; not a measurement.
{"property": "migration barrier of a dopant or an impurity", "host": "WSe2", "host_structure": "bulk 2H", "guest": "N", "defect": "interstitial N", "charge": -1, "unpaired_electrons": 0, "choice_of_charge": "A rough first look in r²SCAN tried the charges +3, +1, 0 and −1, and set aside +3, for which it had no lowest form that held its carriers. This one was taken as the lowest of the rest over part of the gap. It needn't be the stable one at a given Fermi level.", "definition": "The highest point of the lowest path that was found on which the guest can travel without end in at least one direction, counted from the defect's lowest form (a form is a relaxed local minimum), at a fixed charge and spin. As for diffusion in equilibrium, the path needn't pass through that form, though a guest that starts there has to get out of it first. The guest may take a host atom's site while that atom stays beside it (within 3.3 Å for the lowest form, unless the path has a lower one, and about 4.7 Å on the way, or 0.3 Å more in the larger cell). It leaves out the energy to form the defect, and any trapping at others.", "method": "Plane-wave PAW DFT in our DFT code, on the host's measured lattice (Schutte et al., 1987, doi:10.1016/0022-4596(87)90057-0), with the supercell fixed and all atoms free, but for one far atom in each layer, whose two coordinates along the layer were fixed to keep the layers in register. Forms were relaxed from many starts and joined by climbing-image elastic bands, in r²SCAN at 420 eV, in 72 sites with one mean-value k-point. The search then went on from its low forms and hops in 192 sites with one mean-value k-point. In all it took 73 relaxations and 37 bands in r²SCAN. r²SCAN's barrier is from single points on the deciding structures, at 520 eV with 2×2×2 k-points. HSE06's adds to each of those the change from r²SCAN to HSE06 in the 72-site cell, where both relaxed the forms and the bands. HSE06 had no search of its own. The barrier has no spin polarisation. Single points at 420 eV, with the searches' k-points, then tested the lowest form and the highest saddle against r²SCAN's triplet and, if that lay under 2.5 eV above, against a start with opposite spins. Warnings about magnetism can come from those. A charged cell has a uniform background, and no correction, which would nearly cancel in a barrier. There is no zero-point, thermal, spin–orbit or added dispersion term.", "known_errors": "Against measured barriers of interstitials, r²SCAN missed 13 in covalent semiconductors, mostly silicon, by 0.11 eV on average (at worst 0.75 too low); 5 of H, Li and He in TiO₂, SnO₂ and In₂O₃ by 0.42 eV on average (at worst 1.15 too low); and 10 loosely measured ones, most in nitrides, by 0.43 eV on average (at worst 1.15 too low). HSE06 did about as well. None was of a halogen or in HfO₂, ZrO₂ or Al₂O₃, and a measured barrier can include trapping or be along a harder direction. The search can miss a lower form or path. A second one, with other random starts and twice the effort, moved 3 of 97 barriers by over 0.1 eV. VASP, on the same structures, came within 0.02 eV of 18 r²SCAN barriers of closed-shell defects in hosts with a gap, on average, and 0.11 at worst.", "migration_barrier_eV": {"r2SCAN": 2.58, "HSE06": 2.61}, "r2SCAN_barrier_is_for_travel": "within the (0 0 1) plane", "directions": {"about": "These are r²SCAN's as relaxed, and those by extent count from form A. Directions and planes are in the conventional cell, and stand for their equivalents, which together may span more dimensions than one path does. All but the lowest had a lighter search, and so are upper bounds.", "r2SCAN_barriers_by_extent_of_travel_eV": {"within the (0 0 1) plane": 2.58, "in all three dimensions": 3.97}}, "path": {"about": "Structures and energies here are r²SCAN's as relaxed, before the final single points, and energies count from form A. A letter stands for all of a form's copies by symmetry, and a hop may be taken either way. Up to five of the lowest forms are listed, with those on the path. Other atoms than those named may lie well off their sites.", "forms": {"A": {"r2SCAN_energy_eV": 0.0, "is": "N 0.8 Å from a site of Se, with a displaced Se atom 1.9 Å from it. Nearest to the guest are 1 Se at 1.86 Å and 3 W at 2.08 Å."}, "B": {"r2SCAN_energy_eV": 0.82, "is": "N between the sites. Nearest to the guest are 3 W at 1.95 Å."}, "C": {"r2SCAN_energy_eV": 2.59, "is": "N between the sites. Nearest to the guest are 1 Se at 1.66 Å."}, "D": {"r2SCAN_energy_eV": 2.72, "is": "N between the sites. Nearest to the guest are 1 Se at 1.74 Å and 1 W at 2.06 Å."}}, "hops": [{"hop": 1, "between": ["A", "B"], "largest_moves": "N by 2.1 Å", "r2SCAN_energies_along_it_eV": [0.0, 0.2, 1.37, 1.83, 2.33, 2.58, 1.49, 0.82], "is_the_highest": true}], "a_sequence_of_hops_that_repeats": [1, 1], "at_the_highest_saddle": "Nearest to the guest are 2 W at 1.91 to 1.96 Å and 1 Se at 2.05 Å."}, "r2SCAN_as_relaxed_by_sites_in_the_supercell_eV": {"72": 2.51, "192": 2.58, "72, for the larger cell's form and saddle": 2.51}, "structures": {"about": "The cells are the host's measured ones. The atoms are those within 4.5 Å of the guest, in Å from it, as r²SCAN relaxed them. The saddle needn't lie beside the lowest form.", "space_group": "P6_3/mmc (194)", "conventional_cell_ang": [[3.282, 0.0, 0.0], [-1.641, 2.842, 0.0], [0.0, 0.0, 12.96]], "supercell_ang": [[13.128, 0.0, 0.0], [-6.564, 11.369, 0.0], [0.0, 0.0, 25.92]], "lowest_form": ["N 0.00 0.00 0.00", "Se 0.00 0.00 -1.86", "W 0.00 1.82 1.01", "W -1.57 -0.91 1.01", "W 1.57 -0.91 1.01", "Se 0.00 0.00 2.78", "Se 1.58 2.76 -0.74", "Se 3.18 -0.02 -0.74", "Se -3.18 -0.02 -0.74", "Se -1.58 2.77 -0.74", "Se -1.61 -2.75 -0.74", "Se 1.61 -2.75 -0.74", "W 3.27 1.88 0.90", "W -3.27 1.88 0.90", "W 0.00 -3.78 0.90", "Se 1.65 2.86 2.59", "Se 3.31 0.00 2.59", "Se -3.31 0.00 2.59", "Se -1.66 2.86 2.59", "Se -1.65 -2.87 2.59", "Se 1.65 -2.87 2.59"], "highest_saddle": ["N 0.00 0.00 0.00", "W 0.98 -1.40 0.85", "W -0.47 1.82 0.55", "Se 1.19 1.09 -1.26", "W -2.12 -1.30 0.63", "Se -2.30 0.76 -1.05", "Se -0.58 -2.39 -1.02", "Se 1.12 0.73 2.37", "Se -2.09 0.70 2.23", "W 2.77 1.68 0.69", "Se -0.65 -2.27 2.46", "Se 2.64 -2.12 -0.90", "Se -0.59 3.71 -1.04", "W -0.58 -4.14 0.75", "W -3.87 1.66 0.69", "Se 2.76 -2.17 2.47", "Se -0.56 3.57 2.36", "Se 1.07 -1.19 -4.12", "Se -0.57 1.66 -4.12"]}, "warnings_in_any_run_including_those_set_aside": {"cutoff_below_recommended": "The cutoff of 420 eV is below the recommended 500 eV.", "lost_moment": "An atom or the cell lost its initial magnetic moment.", "neb_end_point": "The first end point has a residual force of 0.0671 eV/Å, so the barrier from this end point is underestimated."}, "run_times": ["a first look at one charge, with several r²SCAN relaxations side by side, in our DFT code (73 atoms): 529 s on 16 vCPUs (AMD EPYC).", "a stretch of the search, which is many r²SCAN relaxations and elastic bands, in our DFT code, 2 runs (73 atoms): 4,129 to 6,368 s each on 16 vCPUs (AMD EPYC).", "r²SCAN single point, in our DFT code, 2 runs (73 atoms): 26 to 54 s each on 16 vCPUs (AMD EPYC).", "a stretch of the search, which is many r²SCAN relaxations and elastic bands, in our DFT code (193 atoms): 3,681 s on 32 vCPUs (AMD EPYC).", "r²SCAN single point, at the higher cutoff and on the finer mesh, in our DFT code, 2 runs (193 atoms): 418 to 717 s each on 16 vCPUs (AMD EPYC).", "relaxations in r²SCAN and then in HSE06, in our DFT code (73 atoms): 174 s on 16 vCPUs (AMD EPYC).", "elastic bands in r²SCAN and then in HSE06, with their ends' relaxations, in our DFT code (73 atoms): 1,438 s on 16 vCPUs (AMD EPYC).", "HSE06 single point, in our DFT code (73 atoms): 124 s on 16 vCPUs (AMD EPYC).", "r²SCAN single points that test a closed shell against spin-polarised states, in our DFT code (193 atoms): 1,857 s on 32 vCPUs (AMD EPYC).", "r²SCAN and HSE06 single points that test a closed shell against spin-polarised states, in our DFT code, 2 runs (73 atoms): 763 to 813 s each on 16 vCPUs (AMD EPYC)."]}